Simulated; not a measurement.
{"material": "amorphous Si₅₁Ti₂₅La₁₈Zr₆ oxide", "nominal_atomic_percent": {"La": 6.19, "O": 65.64, "Si": 17.53, "Ti": 8.59, "Zr": 2.06}, "how_its_cells_were_made": "The learned potential PET-MAD-S 1.6 cooled 6 melts of about 98 atoms (starting temperature 3600 to 4200 K) at 79 to 92 K/ps, with its pressure corrected to DFT's, to 45% of their starting temperature, and then to 300 K in a few ps. VASP, in r²SCAN+rVV10 without spin, then relaxed each glass's atoms and volume at 0 K. Springs kept the hot anions from pairing. So fast a quench leaves more disorder than a real glass has, and the composition may really crystallise or unmix.", "cells": 6, "density": {"method": "The volume that VASP's r²SCAN+rVV10 gave after the learned potential's quench.", "known_error": "It was 4% from the measured density (root mean square) in 45 oxide glasses and dense films.", "g_per_cm3": 3.69}, "thermal_conductivity": {"method": "Calculated by the harmonic theory of Allen and Feldman, in r²SCAN+rVV10 without spin, by our plane-wave PAW DFT code. That relaxed each cell's atoms again at its volume, to 0.003 eV/Å, and found its force constants by perturbation theory, at 500 eV and Γ. They were interpolated to 4×4×4 wavevectors, with the long-ranged forces of the Born charges. A mode's diffusivity sums its couplings to the others by the heat flux, and we gave that sum's delta function a Gaussian's standard deviation of 1.3 to 1.4 meV, which is four spacings of the lower half of the modes. The modes have Bose–Einstein statistics, and the structure is frozen at every temperature. Anharmonicity, the long free paths of sound waves, any electrons' heat and a film's interfaces are left out.", "known_error": "It usually reads low, and it failed its check on films. For about 55 bulk oxide glasses at room temperature, it gave a median 0.8 of the measured value, and 0.65 to 1.1 for eight in ten. About a quarter of those were measured as diffusivities, which we multiplied by our own heat capacities. For 19 oxide and nitride films the median was 0.8 too, but that range was 0.5 to 1.6, and it predicted the changes between one laboratory's films no better than assuming none. In–Zn and In–Ga–Zn oxides read 0.45 to 0.75, and no oxide of Hf or Zr could be checked. Other temperatures are nearly unchecked, and the cold values can be much lower still, as Si₃N₄'s was at 100 K.", "numerical_tests": "In tests on three to fourteen oxide cells each, other k-points, a higher cutoff or HSE06 moved the value at 300 K by under 2%. Twice the atoms moved Al₂O₃'s by 2%, and SiO₂'s by −1 ± 8%. VASP's force constants, with our own sum, agreed within 3% in two cells.", "cautions": ["Some of these results are doubtful; see the notes after them."], "at_300_k_w_per_m_k": 0.769, "its_standard_error_over_the_cells": 0.02, "by_cell_at_300_k_w_per_m_k": {"1": 0.765, "2": 0.731, "3": 0.837, "4": 0.75, "5": 0.816, "6": 0.715}, "thermal_diffusivity_at_300_k_mm2_per_s": 0.374, "by_temperature_w_per_m_k": {"100 K": 0.387, "150 K": 0.534, "200 K": 0.638, "250 K": 0.713, "300 K": 0.769, "400 K": 0.844, "500 K": 0.89, "600 K": 0.92}, "notes_on_the_results": {"cautions": ["In cell 6, some interpolated modes away from Γ are imaginary, and are left out."]}}, "minimum_thermal_conductivity": {"method": "Cahill and Pohl's formula, for comparison, with the speeds of sound from Voigt's averages of VASP's r²SCAN+rVV10 elastic constants. For those a learned potential proposed how the ions follow a strain.", "known_error": "For about 75 oxides and nitrides, the value at 300 K was a median 1.0 times the measured one, and 0.7 to 1.6 for eight in ten. Such cells' Young's moduli average about a fifth under the measured ones, so the speeds are probably a tenth low.", "longitudinal_and_transverse_speeds_km_per_s": [5.32, 2.9], "at_300_k_w_per_m_k": 0.97, "at_high_temperature_w_per_m_k": 1.1}, "thermodynamics": {"method": "Our harmonic sums over the same r²SCAN+rVV10 modes of our DFT code, at constant volume.", "known_error": "They weren't checked against measurements. They leave out anharmonicity, expansion, the glass transition and the configurational entropy.", "heat_capacity_j_per_g_k": {"100 K": 0.219, "150 K": 0.334, "200 K": 0.426, "250 K": 0.499, "300 K": 0.558, "400 K": 0.641, "500 K": 0.695, "600 K": 0.73}, "vibrational_entropy_at_300_k_j_per_k_and_mole_of_atoms": 17.0, "zero_point_energy_mev_per_atom": 86.5}, "vibrations": {"method": "Our sums over the same harmonic r²SCAN+rVV10 modes and Allen–Feldman diffusivities of our DFT code, with the cells pooled. A participation ratio is 1 where all atoms share a mode's energy equally.", "known_error": "They weren't checked against measurements. In four cells of various glasses, VASP's wavenumbers agreed within about 5 cm⁻¹ (root mean square). So small a cell describes the lowest band poorly, and overstates a localised mode's participation ratio.", "columns": ["per cent of the modes", "their mean diffusivity in mm²/s", "per cent of the conductivity at 300 K", "their mean participation ratio at Γ", "per cent of the infrared intensity at Γ, by the Born charges of every cell"], "by_wavenumber_per_cm": {"0 to 100": [7.7, 0.625, 18.9, 0.21, 0.7], "100 to 200": [14.9, 0.481, 27.5, 0.4, 2.9], "200 to 300": [14.8, 0.377, 19.8, 0.44, 5.1], "300 to 400": [13.3, 0.319, 13.6, 0.42, 9.4], "400 to 500": [11.7, 0.283, 9.1, 0.4, 12.5], "500 to 600": [8.2, 0.25, 4.8, 0.33, 9.2], "600 to 700": [5.5, 0.188, 2.0, 0.25, 7.8], "700 to 800": [5.2, 0.187, 1.5, 0.19, 9.0], "800 to 900": [4.6, 0.129, 0.7, 0.13, 10.9], "900 to 1000": [6.4, 0.186, 1.1, 0.16, 16.7], "1000 to 1100": [5.5, 0.239, 0.9, 0.14, 12.1], "1100 to 1200": [2.3, 0.2, 0.2, 0.08, 3.7]}}, "dielectric_response": {"method": "Perturbation theory in r²SCAN+rVV10 by our DFT code, on a shifted 2×2×2 mesh, with the ions' part from the harmonic modes at Γ. One soft mode can dominate that part in a cell, so these are medians over every cell.", "known_error": "These weren't themselves checked against measurements. In 356 oxide cells both constants were a median 2% above those of a method in VASP, whose static constant erred by about 25% against measured oxides. That one was 1.6 to 1.8 times too high for five of nine films with much La or Zr, and only 0.4 to 0.6 of the four highest measured constants, those of Nb₂O₅, SrTa₂O₆, LaLuO₃ and a bismuth borate.", "electronic_dielectric_constant": 3.26, "static_dielectric_constant": 11.7, "mean_born_charges_e": {"La": 4.12, "O": -2.02, "Si": 3.54, "Ti": 4.23, "Zr": 4.73}}, "run_times": ["r²SCAN+rVV10 relaxation, perturbation theory with a field and Allen–Feldman sums in our DFT code, 6 runs (96 to 102 atoms): 361 to 585 s each on 16 vCPUs (AMD EPYC)."]}